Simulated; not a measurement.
{"formula": "KCoPO4·H2O", "space_group": "Pc", "property": "piezoelectric response", "method": {"name": "r²SCAN+U (U = 2.3 eV on Co), from the Berry phases and stresses of strained cells, the Born charges and the vibrations at Γ, at 0 K, with those charges from Berry phases, and with the electronic permittivity in HSE06, in its magnetic order and averaged over that order's domains", "program": "dft", "known_error": "In our tests of r²SCAN on three crystals like wurtzite, d₃₃ was 2 to 20% from the measured one, and a soft crystal's coefficients, or those whose electrons' and atoms' parts largely cancel, can be much further off; none of those tests was on a magnet."}, "notes": ["Perturbation theory here doesn't take r²SCAN with spin, so the electronic permittivity, on which k² and g rest in part, is HSE06's. In our tests HSE06's electronic permittivity was 5% below the measured one in MnO, and 7 to 25% below PBEsol+U's in four oxides. The H nuclei's zero-point motion is left out, and can change the response greatly where a hydrogen bond is short or a group of atoms turns easily.", "The coefficients are the independent ones of one structural domain, in Voigt's notation, with x along a and y in the plane of a and b. e is for a held strain, and d for a free crystal. Both change sign in the inverted crystal.", "The remaining notes are on the crystal's structure and ground state.", "In our tests on oxides, the gap in r²SCAN with a U missed measured ones by 0.5 eV on average, and was about as often too wide as too narrow.", "r²SCAN+U can choose the wrong magnetic order, or give one to a crystal that really has none."], "caution": "Some of these results are doubtful; see the notes after them.", "structure": {"cell": {"a": 4.786, "b": 8.251, "c": 7.184, "beta": 128.95}, "sites": [["K", "2a", 0, 0.0443, 0], ["Co", "2a", 0.1202, 0.4853, 0.9952], ["H", "2a", 0.476, 0.3097, 0.8903], ["H", "2a", 0.6522, 0.2933, 0.1632], ["P", "2a", 0.5607, 0.2859, 0.5001], ["O", "2a", 0.215, 0.377, 0.2862], ["O", "2a", 0.4248, 0.2868, 1], ["O", "2a", 0.4915, 0.1062, 0.4958], ["O", "2a", 0.6452, 0.3695, 0.7266], ["O", "2a", 0.8676, 0.3127, 0.4892]], "relaxed_in": "r²SCAN+U (U = 2.3 eV on Co)", "starting_structure": "a calculated one from the Materials Project"}, "values": {"largest_longitudinal_e_C_per_m2": 0.37, "largest_longitudinal_d_pC_per_N": 4.9, "largest_shear_d_pC_per_N": 8.4, "size_of_hydrostatic_d_pC_per_N": 4.8, "largest_longitudinal_g_mV_m_per_N": 80.7, "largest_thickness_coupling_k2_percent": 2.6, "largest_shear_thickness_coupling_k2_percent": 2.6, "largest_clamped_film_e31f_C_per_m2": 0.34, "largest_harvesting_figure_GPa": 1.8, "e_C_per_m2": {"e11": -0.35, "e12": -0.11, "e13": -0.31, "e15": -0.13, "e24": -0.04, "e26": 0.15, "e31": 0.17, "e32": -0.04, "e33": -0.16, "e35": -0.01}, "d_pC_per_N": {"d11": -4.0, "d12": 0.8, "d13": -1.6, "d15": -7.4, "d24": -3.6, "d26": 5.3, "d31": 2.6, "d32": -1.1, "d33": -1.6, "d35": 0.7}, "elastic_constants_GPa": {"C11": 102, "C12": 32.9, "C13": 30.2, "C22": 77.0, "C23": 25.4, "C33": 133, "C44": 14.5, "C55": 23.5, "C66": 29.2, "C15": -10.1, "C25": -0.6, "C35": -0.7, "C46": 2.3}}, "ground_state": {"method": "r²SCAN+U", "program": "dft", "energy_above_hull_meV_per_atom": 1, "magnetic_order": "antiferromagnetic"}, "notes_on_the_results": {"notes": ["Those differ slightly, which adds to the error of any difference between the runs, and can by itself fail a check.", "The longitudinal e is largest in size along (x, y, z) = (0.96, 0.00, 0.27), at −0.37 C/m². Of that, −0.22 comes from the electrons with the atoms held, and −0.15 from the atoms' shifts, to which the vibration at 263 cm⁻¹ (64% O, 20% P and 13% Co, by kinetic energy) gives −0.14.", "A plate's most nearly longitudinal thickness vibration has a coupling k² of up to 2.6%, with the plate's normal along (x, y, z) = (0.82, 0.00, 0.57). Along it, the static permittivity with the cell held is 6.7, and the stiffness against stretching is 81 GPa. A shear thickness vibration's k² is up to 2.6%, with the normal along (x, y, z) = (0.91, 0.39, 0.15). Its motion is along (x, y, z) = (0.15, −0.44, 0.88), with an e of 0.19 C/m² in size and a stiffness at zero field of 22.9 GPa. The static permittivity along that normal is 6.7.", "In a film that its substrate holds in the plane, the transverse coefficient e₃₁,f, which is the charge on its faces for a stretch in the plane, is up to 0.34 C/m² in size, with the film's normal along (x, y, z) = (−0.93, 0.00, 0.37). With that normal, e₃₁,f is +0.34 C/m² for a stretch along (x, y, z) = (0.37, 0.00, 0.93), against −0.01 for one across that. Of the +0.34, 0.00 comes from the electrons with the atoms held, and +0.34 from the atoms' shifts, to which the vibration at 215 cm⁻¹ (48% O, 36% Co and 11% P, by kinetic energy) gives +0.19. The harvesting figure e₃₁,f²/ε is up to 1.8 GPa, with the normal along (x, y, z) = (−0.93, 0.00, 0.36), where the film's relative permittivity is 7.2.", "In size, the largest longitudinal d is 4.9 pC/N, along (x, y, z) = (0.93, 0.00, 0.37). The largest voltage coefficient g of a plate with electrodes on its faces, which is d over the free crystal's permittivity, both along its normal, is 80.7 mV m/N, along (x, y, z) = (0.92, 0.00, 0.39). The largest shear coefficient of any cut is 8.4 pC/N in size, with the field along (x, y, z) = (0.92, 0.36, −0.12), and the shear in a plane that contains the field. The hydrostatic coefficient, which is the polarisation that an equal pressure on all sides gives, is 4.8 pC/N in size.", "For comparison, the crystal was relaxed again and calculated wholly in PBEsol, with a U of 3.32 eV on Co. Its volume there is 0.9% smaller. Its gap on the k-mesh is then 2.95 eV. That gives a largest longitudinal e of 0.44 C/m² and d of 6.3 pC/N. That relaxation, and any run in PBEsol with phonons or Berry phases, count in this record's times, but not in its values.", "The remaining notes are on the crystal's structure and ground state.", "The crystal's relaxation began in space group Pm with 20 atoms in the primitive cell, and didn't keep that symmetry."]}, "run_times": {"this_property": ["r²SCAN+U finite-difference Γ-point phonons with their ground state (40 atoms, 36 k-points, spin-polarised): 2.2 h on 16 vCPUs (AMD EPYC).", "r²SCAN+U single point with Berry-phase polarisation, 134 runs (40 atoms, spin-polarised): from 27 s (36 k-points) to 2.9 min (48 k-points) on 16 vCPUs, summing to 2.0 h.", "HSE06 single point (40 atoms, 8 k-points, spin-polarised): 19 min on 16 vCPUs (AMD EPYC).", "HSE06 DFPT permittivity and Born charges with their ground state (40 atoms, 8 k-points, further k-points of its own for the field's response, spin-polarised): 8.4 min on 32 vCPUs (AMD EPYC).", "PBEsol+U single point, 2 runs (40 atoms, 36 k-points, spin-polarised): 25 to 58 s each on 16 vCPUs (AMD EPYC).", "PBEsol+U search for the lowest filling of the orbitals (40 atoms, 8 k-points, spin-polarised, light settings): 4.9 min on 4 vCPUs (AMD EPYC).", "PBEsol+U relaxation, 2 runs (40 atoms, spin-polarised): 70 s (36 k-points, 10 steps) and 76 s (112 k-points, 2 steps) on 16 vCPUs (AMD EPYC).", "PBEsol+U single point with band energies, 2 runs (40 atoms, 112 k-points, spin-polarised): 69 s (bands at 22 k-points) and 2.2 min (bands at 124 k-points) on 16 vCPUs (AMD EPYC).", "PBEsol+U DFPT Γ-point phonons, permittivity and Born charges with their ground state (40 atoms, 45 k-points, 96-point k-mesh for the field's response in a reduced basis, spin-polarised): 5.6 h on 16 vCPUs (AMD EPYC).", "PBEsol+U single point with Berry-phase polarisation, 3 runs (40 atoms, 48 k-points, spin-polarised): 1.8 to 2.1 min each on 16 vCPUs (AMD EPYC), summing to 6.0 min.", "PBEsol+U single point with Berry-phase polarisation, 10 runs (40 atoms, 48 k-points, spin-polarised): 25 to 34 s each on 16 vCPUs, summing to 4.9 min.", "Together these used 172 vCPU-hours."]}}